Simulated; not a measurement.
{"formula": "Hf2N", "space_group": "P-3m1", "property": "orbital make-up of the electronic states", "method": {"name": "r²SCAN, with Löwdin's projections of the states", "program": "our DFT code", "known_error": "In our tests on 61 crystals, our DFT code and VASP agreed within 0.05 eV on a centre and 1 point on a share nine times in ten, but another choice of orbitals often changes a share by 10 to 60% of itself, and typically moves a centre by 0.1 eV, or by 0.3 for an early metal's d and 0.7 for a metal's p."}, "notes": ["Our DFT code projects the states on free atoms' orbitals, made orthogonal by Löwdin's method, and our own script averages over energy, so counts and shares are approximate.", "A shell's centre is the mean energy of the middle 80% of its filled states, over all its element's atoms, and its marks are the means around their 10% and 90% points. Its count includes its share of the bonds, so a formally empty shell has one too.", "What a shell has below the lowest energy that is counted, as in the 2s bands of N, O and F, is left out, so its count can be short.", "Energies are from the Fermi level, and states are counted down to −12 eV. A shell may have gaps between its marks, so its centre is a mean and needn't be a level. Weight in a distant band can pull a mark far out, and the centre too.", "Densities of states are of both spins, and are converged to about 5%, except beside narrow peaks and in dips. Those at the Fermi level are averaged over about 0.1 eV, so beside a steep edge they take in its tail.", "The rest of the states lies in shells that aren't named, such as most elements' outer s, or in no orbital, as between the atoms. Most metals' empty p shells aren't projected on, so their neighbours' counts and shares take in part of that weight.", "These states are calculated without spin–orbit coupling, which would split Hf 5d."], "values": {"filled_shells": {"Hf 5d": {"electrons_per_atom": 2.7, "centre_eV": -2.22, "lower_mark_eV": -5.9, "upper_mark_eV": -0.3}, "N 2p": {"electrons_per_atom": 4.1, "centre_eV": -5.26, "lower_mark_eV": -6.5, "upper_mark_eV": -3.4}}, "states_at_the_fermi_level_per_eV_per_atom": 0.71, "mean_states_per_eV_per_atom_in_ranges_from_the_fermi_level": {"−1.5 to 0 eV": 0.75, "−0.3 to 0 eV": 0.77, "0 to 0.3 eV": 0.55, "0 to 1.5 eV": 0.29}, "shares_at_the_fermi_level_percent": {"Hf 5d": 83, "N 2p": 6, "the rest": 11}, "states_at_the_fermi_level_per_eV_per_atom_of_its_element": {"Hf 5d": 0.89, "N 2p": 0.13}}, "structure": {"cell": {"a": 3.224, "c": 5.165}, "sites": [["Hf", "2d", "1/3", "2/3", 0.2477], ["N", "1a", 0, 0, 0]], "relaxed_in": "r²SCAN", "starting_structure": "a calculated one from the Alexandria database"}, "ground_state": {"method": "r²SCAN", "program": "our DFT code", "energy_above_hull_meV_per_atom": 0, "magnetic_order": "none"}, "notes_on_the_results": {"notes": ["Within 1.5 eV of the Fermi level the density of states, per eV and atom and averaged over about 0.1 eV, is highest (1.09) at −1.10 eV. It stays above half of that from −1.38 to +0.18 eV. Within 1.5 eV of the Fermi level it is lowest (0.18) at +0.70 eV."]}, "run_times": {"this_property": ["Our DFT code, r²SCAN single point with density of states (3 atoms, 1,183 k-points, 6,877-point k-mesh for the density of states): 23 s on 4 vCPUs (AMD EPYC)."]}}